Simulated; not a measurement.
{"material": "P3₂21 SiO₂(10-10) on P4₂/mnm MoO₂(100)", "what": "A dielectric film's permittivity, and the inverse capacitance of its ideal interface, calculated in r²SCAN+rVV10", "check_against_measurements": "The interface capacitance from this method failed its check against measurements, so it is only an ideal, abrupt interface's and shouldn't be taken for a real device's. On six measured capacitors it did worse than guessing, being about 60 m²/F too low for two of amorphous Al₂O₃, for which sapphire stood in, and from 7 too low to 9 too high for the others. The permittivities were far better than guessing, but also missed the bars that were set beforehand: the static one through a few crystals with soft modes, and the electronic one narrowly.", "cell": {"method": "Both lattices are from r²SCAN+rVV10 in VASP, and the electrode is strained to fit the film. This is the pair's smallest fit, whose faces needn't be those that would grow. The learned potential PET-MAD, with D3's dispersion, relaxed 32 placings and chose the endings and how the two lie. r²SCAN+rVV10 in our DFT code then relaxed the stack to 0.01 eV/Å, within any symmetry that it nearly had, and with the electrode's last 3 Å held where that potential left it. The DFT runs have no spin. It wasn't searched for unstable modes, and nothing tests whether the two would react.", "film": {"bulk_lattice_lengths_A": [4.874, 4.874, 5.383], "atoms": 45, "thickness_between_outer_atoms_A": 20.1, "plane_at_the_interface_before_relaxing": "1 O"}, "electrode": {"bulk_lattice_lengths_A": [4.912, 4.912, 2.706], "atoms": 30, "thickness_between_outer_atoms_A": 12.3, "plane_at_the_interface_before_relaxing": "2 O", "strain_in_the_plane": "−0.5% and −0.8%"}, "shortest_distance_across": "1.65 Å, from the electrode's O to the film's Si"}, "definitions": "The permittivity is along the film's normal. For a film of thickness t, 1/C per area is t/(ε ε₀) plus this one interface's inverse capacitance, and a capacitor's other interface adds its own. t counts from where the film would begin if all its atoms had the density of its middle, and each Å by which that plane is moved into the film adds 11.29/ε m²/F. A negative value only means that the film acts thinner than t. The added oxide thickness is the same quantity in Å of SiO₂. The electrode's imperfect screening is included. A small part of that, the Fermi level's rise within its bands, was worked out from its levels outside the program. Here t counts from 0.19 Å above the electrode's highest atom. Our DFT code's own output counts t from the input's dielectric_boundary, midway between the two sides, and lacks that small part, so it prints another value.", "with_relaxed_ions": {"method": "r²SCAN+rVV10, on 6×5 k-points with 0.15 eV of Gaussian smearing. A charged sheet over the film draws in 3×10¹² electrons per cm², and the values come from a straight line through the potential's change in the film. The ions relax in its field, at 0 K, with the film free along its normal and in shear but clamped in its plane. Constant forces cancel those that the first relaxation left.", "program": "Our DFT code (PAW, 500 eV)", "known_error": "The permittivity was a median of 4% from measurements at room temperature, on 39 crystals, but four of the five measured above 30 came out 18 to 110% too high. The inverse capacitance failed its check, and in trials on about 40 stacks a thicker film, a tighter relaxation or an electrode's finer k-mesh moved it by up to 0.8 m²/F, but for one that then fell into another structure.", "warnings": ["Some of these results are doubtful; see the notes after them."], "errors_from_the_lines_bend_and_any_leak_alone": {"permittivity": 0.08, "inverse_capacitance_m2_per_F": 0.4}, "static_permittivity": 4.6, "inverse_interface_capacitance_m2_per_F": -0.3, "added_oxide_thickness_A": -0.1, "notes_on_the_results": {"warnings": ["The gate stack's results may be inaccurate because the permittivity varies by 1.7% near the middle of the film. Use a thicker film of one material."]}}, "with_frozen_ions": {"method": "r²SCAN+rVV10, on 6×5 k-points with 0.15 eV of Gaussian smearing. A charged sheet over the film draws in 3×10¹² electrons per cm², and the values come from a straight line through the potential's change in the film. The ions are frozen.", "program": "Our DFT code (PAW, 500 eV)", "known_error": "The permittivity was 5% too high on average, against 36 measured crystals. This inverse capacitance wasn't compared with measurements. A k-mesh twice as fine moved it by up to 0.3 m²/F on ten electrodes. VASP repeated it within 0.5 on five of the six stacks that had a value in both codes.", "errors_from_the_lines_bend_and_any_leak_alone": {"permittivity": 0.005, "inverse_capacitance_m2_per_F": 0.1}, "electronic_permittivity": 2.43, "inverse_interface_capacitance_m2_per_F": 1.9, "added_oxide_thickness_A": 0.6}, "bulk_crystal": {"method": "The dielectric response of the film's bulk crystal in r²SCAN+rVV10, along the film's normal, at 0 K and in a fixed cell", "program": "our DFT code", "known_error": "Against measurements, the electronic value was 5% too high on average (41 crystals). The static one was a median of 5% off (43), but up to 60% too high where a mode is soft, and over three times too high in rutile.", "pressure_at_this_lattice_GPa": -0.2, "static_permittivity": 4.51, "electronic_permittivity": 2.43}, "structure": {"about": "As relaxed above. The first 45 atoms are the film's.", "cell_in_the_plane_A": [[4.874, 0.0], [0.0, 5.383]], "symbols": "O Si O O O Si Si O O O Si O O O Si Si O O O Si O O O Si Si O O O Si O O O Si Si O O O Si O O O Si Si O O O Mo O O Mo O O Mo O O Mo O O Mo O O Mo O O Mo O O Mo O O Mo O O Mo O", "positions_A": "3.59 4.90 39.06; 4.43 3.83 38.39; 4.05 2.28 38.23; 0.89 4.11 37.55; 1.99 1.09 36.99; 3.48 1.66 36.84; 1.04 5.31 36.45; 4.44 0.54 36.18; 3.46 2.95 35.82; 1.60 4.68 35.08; 2.57 3.48 34.59; 1.69 2.25 34.02; 3.54 4.06 33.43; 4.53 1.06 32.85; 1.14 1.66 32.63; 3.57 -0.13 32.33; 2.10 0.47 32.09; 1.12 2.86 31.54; 4.12 4.64 30.94; 0.18 3.45 30.38; 4.12 2.25 29.81; 1.11 4.05 29.20; 2.09 1.05 28.65; 3.57 1.65 28.42; 1.14 -0.14 28.12; 4.53 0.47 27.89; 3.55 2.85 27.33; 1.68 4.65 26.72; 2.61 3.45 26.16; 1.67 2.27 25.60; 3.55 4.04 24.99; 4.52 1.06 24.46; 1.13 1.65 24.21; 3.57 -0.13 23.92; 2.09 0.46 23.70; 1.09 2.82 23.10; 4.14 4.67 22.52; 0.12 3.43 21.95; 3.99 2.27 21.46; 1.02 3.95 20.72; 1.97 0.99 20.35; 3.43 1.64 20.08; 0.99 5.23 19.74; 4.35 0.39 19.60; 3.40 2.77 18.92; 2.50 2.12 6.00; 2.32 0.77 7.34; 1.15 2.12 8.21; 3.67 0.77 8.61; 4.72 1.98 9.81; 1.02 0.74 10.82; 3.35 2.04 11.20; 2.33 0.59 12.28; 1.27 2.09 13.15; 3.71 0.65 13.72; 4.78 2.18 14.61; 0.99 0.70 15.52; 3.49 1.95 16.04; 2.19 0.73 16.91; 1.08 1.87 17.98; 2.50 4.81 6.00; 2.32 3.46 7.34; 1.15 4.81 8.21; 3.67 3.46 8.61; 4.75 4.94 9.74; 0.91 3.46 10.69; 3.43 4.79 11.11; 2.28 3.55 12.15; 1.15 4.71 13.28; 3.60 3.41 13.59; 4.72 4.56 14.73; 1.06 3.35 15.74; 3.43 4.60 16.32; 2.40 3.05 17.28; 1.54 4.72 18.26"}, "run_times": ["structure search with the learned potential PET-MAD and D3 (75 atoms): 194 s on 16 vCPUs (Intel Xeon).", "r²SCAN+rVV10 relaxation of the stack in our DFT code (75 atoms): 355 s on 16 vCPUs (AMD EPYC).", "r²SCAN+rVV10 gating of the stack with frozen ions in our DFT code (75 atoms): 262 s on 16 vCPUs (AMD EPYC).", "r²SCAN+rVV10 gating of the stack with relaxed ions in our DFT code (75 atoms): 1,583 s on 16 vCPUs (AMD EPYC).", "r²SCAN+rVV10 dielectric response of the bulk crystal in our DFT code (9 atoms): 28 s on 16 vCPUs (AMD EPYC)."]}